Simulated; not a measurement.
{"formula": "Cs3Sb", "space_group": "Fm-3m", "property": "Mössbauer parameters", "of": {"nucleus": "121Sb"}, "method": {"name": "r²SCAN+rVV10", "program": "dft", "known_error": "In our tests its isomer shifts missed 16 measured ones by 0.5 mm/s on average, and its quadrupole couplings missed 83 measured ones of various elements, three of them Sb's, by 10% in the median."}, "notes": ["The parameters are for atoms at rest. Velocities are for the γ ray of 37.13 keV.", "The isomer shift is against InSb, from the density at the nucleus by a straight line that is fitted to the measured shifts of 16 sites. In our tests that line put InSb itself at +0.47 mm/s, and not at zero. How well it ranks similar crystals hasn't been tested.", "The values leave out spin–orbit coupling.", "The remaining notes are on the crystal's structure and ground state.", "The gap in r²SCAN+rVV10 is typically 20 to 30% too narrow, by our tests.", "With spin–orbit coupling a gap in r²SCAN+rVV10 is usually too narrow, so it needn't be nearer the real one than the gap without."], "structure": {"cell": {"a": 9.084}, "sites": [["Cs", "4a", 0, 0, 0], ["Cs", "8c", 0.25, 0.25, 0.25], ["Sb", "4b", 0.5, 0.5, 0.5]], "relaxed_in": "r²SCAN+rVV10", "starting_structure": "a calculated one from the Materials Project"}, "values": {"sites": {"Sb": {"isomer_shift_mm_per_s": 0.79, "quadrupole_coupling_mm_per_s": 0}}}, "ground_state": {"method": "r²SCAN+rVV10", "program": "dft", "energy_above_hull_meV_per_atom": 5, "magnetic_order": "none"}, "notes_on_the_results": {"notes": ["By Löwdin's projections, Sb's valence shell holds 1.62 s and 3.90 p electrons. These counts move charge from anions to cations, so they compare only between sites with like neighbours, and to about 0.03 electron. In a few test crystals an s electron was worth about −19 mm/s of shift, and a p electron +1.", "The remaining notes are on the crystal's structure and ground state.", "The crystal lies 5 meV per atom above another structure of this formula, one from our own calculations in space group Pmmn."]}, "run_times": {"this_property": ["r²SCAN+rVV10 single point with electric field gradients (4 atoms, 6×6×6 k-mesh): 5 s on 4 vCPUs (AMD EPYC).", "r²SCAN+rVV10 single point (4 atoms, 6×6×6 k-mesh): 8 s on 4 vCPUs (AMD EPYC).", "Together these used 52 vCPU-seconds."]}}